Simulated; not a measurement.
{"formula": "LaGeS3", "space_group": "P2_1/c", "property": "Seebeck coefficient against doping and temperature", "of": {"carriers": "holes"}, "method": {"name": "Boltzmann equation at a constant relaxation time, on r²SCAN's bands with spin–orbit coupling", "program": "The DFT code and BoltzTraP2 26.3.1", "known_error": "In our only tests with gaps over 1 eV in r²SCAN, on three oxides and TiCoSb, whose gaps reach 2.2 eV, it fell short of all 14 measured coefficients, typically by a third. Our checks add no k-points between the lines that a note describes, so a value can occasionally be off by several times what they show, above all where many bands cross near an edge, as in a supercell."}, "notes": ["Each mass is that of one parabolic band with as many holes and the same conductivity or Seebeck coefficient.", "The values without an axis are for grains of all orientations side by side. In so low a symmetry the axes are the conductivity's principal ones, which are found anew at each doping and temperature.", "While one sign of carrier conducts, the coefficient depends on how the relaxation time changes with energy, and not on its length. The second set of values has scattering in proportion to the density of states, which in doped crystals missed measurements by more, nearly always falling short, and sometimes had the wrong sign.", "The highest power factor is sought among the dopings of 10¹⁷ to 10²¹ per cm³ that give the coefficient the carriers' own sign, and leave the Fermi level within 0.5 eV of the gap.", "Doping only moves the Fermi level in the static crystal's bands, which is crude at 10²¹ per cm³. Phonon drag and polarons are left out, and whether the crystal can be so doped or so heated isn't calculated.", "The remaining notes are on the crystal's structure and ground state.", "The gap in r²SCAN is typically 20 to 30% too narrow, by our tests."], "structure": {"cell": {"a": 6.782, "b": 7.669, "c": 11.247, "beta": 124.44}, "sites": [["La", "4e", 0.2139, 0.1254, 0.2528], ["Ge", "4e", 0.1502, 0.604, 0.0711], ["S", "4e", 0.0697, 0.1801, 0.9298], ["S", "4e", 0.2921, 0.6878, 0.9452], ["S", "4e", 0.4193, 0.0198, 0.777]], "relaxed_in": "r²SCAN", "starting_structure": "a calculated one from the Alexandria database"}, "values": {"net_doping_per_cm3": [1e+18, 1e+19, 1e+20, 1e+21], "seebeck_coefficient_microvolt_per_K": {"300 K": [516, 320, 141, 40], "600 K": [615, 417, 227, 82], "900 K": [676, 478, 284, 112]}, "seebeck_coefficient_with_scattering_by_density_of_states_microvolt_per_K": {"300 K": [464, 268, 92, -25], "600 K": [548, 351, 159, -1], "900 K": [606, 408, 213, 38]}, "seebeck_coefficient_by_axis_microvolt_per_K": {"best conducting": {"300 K": [515, 319, 140, 37], "600 K": [612, 414, 224, 83], "900 K": [675, 477, 283, 115]}, "second": {"300 K": [513, 317, 139, 52], "600 K": [619, 422, 233, 94], "900 K": [685, 487, 293, 120]}, "third": {"300 K": [525, 328, 148, 30], "600 K": [616, 418, 226, 62], "900 K": [668, 469, 274, 91]}}, "conductivity_over_relaxation_time_1e18_per_ohm_m_s": {"300 K": [0.023, 0.23, 2.1, 12], "600 K": [0.018, 0.18, 1.6, 10], "900 K": [0.012, 0.12, 1.2, 8.1]}, "conductivity_over_relaxation_time_by_axis_1e18_per_ohm_m_s": {"best conducting": {"300 K": [0.036, 0.36, 3.3, 18], "600 K": [0.027, 0.27, 2.5, 15], "900 K": [0.019, 0.19, 1.8, 12]}, "second": {"300 K": [0.019, 0.19, 1.8, 10], "600 K": [0.015, 0.15, 1.4, 9.0], "900 K": [0.011, 0.11, 1.0, 7.4]}, "third": {"300 K": [0.014, 0.14, 1.3, 8.3], "600 K": [0.011, 0.11, 1.1, 6.3], "900 K": [0.0077, 0.077, 0.73, 4.7]}}, "fermi_level_below_the_valence_band_top_eV": {"300 K": [-0.09, -0.03, 0.05, 0.21], "600 K": [-0.25, -0.13, 0.0, 0.18], "900 K": [-0.44, -0.26, -0.08, 0.14]}, "conductivity_mass_in_electron_masses": {"300 K": [1.2, 1.2, 1.3, 2.3], "600 K": [1.6, 1.6, 1.7, 2.8], "900 K": [2.3, 2.3, 2.4, 3.5]}, "seebeck_mass_in_electron_masses": {"300 K": [1.2, 1.2, 1.2, 1.3], "600 K": [1.3, 1.3, 1.3, 1.4], "900 K": [1.4, 1.4, 1.4, 1.4]}, "highest_power_factor_over_relaxation_time_1e10_W_per_m_K2_s": {"300 K": 4.3, "600 K": 9.6, "900 K": 13}, "doping_at_that_power_factor_per_cm3": {"300 K": 9e+19, "600 K": 3e+20, "900 K": 4e+20}, "seebeck_coefficient_at_that_power_factor_microvolt_per_K": {"300 K": 147, "600 K": 160, "900 K": 176}, "gap_of_these_bands_eV": 2.31}, "ground_state": {"method": "r²SCAN", "program": "dft", "energy_above_hull_meV_per_atom": 21, "magnetic_order": "none"}, "notes_on_the_results": {"notes": ["The bands have a gap of 2.31 eV, against a gap of 2.31 eV without spin–orbit coupling. r²SCAN puts empty f bands too low and filled ones too high, so these results would be unreliable if the narrow f bands of La lay near a band edge, which this calculation doesn't tell.", "Within 0.3 eV of their top, the valence bands have maxima at Γ (one valley).", "The sums count the calculated bands' states within 1.2 eV of the band edges, with BoltzTraP2's limit on the Fermi function's argument (fd._FD_XMAX) set to 60. For the second set, our script finds the mean squared velocity at each energy in bins of 0.005 meV, on up to eight randomly shifted k-meshes.", "BoltzTraP2 interpolated the bands from 356 k-points that symmetry leaves distinct, and misses further points near the edges by about 1 meV. The crystal's lattice planes lie up to 9.3 Å apart, so each k-point near a band edge was put on a line of 12 across the zone, at right angles to those planes. As a check, the sums were repeated with lines of half as many, and with a Fourier series that is smoother from one line to the next, each time with other random shifts. That changes the given tables of Seebeck coefficients and conductivities by 2% or less, with a coefficient's size taken as at least 86 μV/K and at most 500."]}, "run_times": {"this_property": ["r²SCAN+SOC single point with band energies, 2 runs (20 atoms, 24 k-points): 44 s (bands at 32 k-points) and 65 s (bands at 107 k-points) on 16 vCPUs.", "r²SCAN+SOC single point with band energies, 2 runs (20 atoms, 24 k-points): 92 s (bands at 129 k-points) and 2.4 min (bands at 130 k-points) on 16 vCPUs (Intel Xeon).", "BoltzTraP2, band interpolation and Boltzmann transport, 3 runs (20 atoms, 28 bands): from 13 s (182 irreducible k-points) to 14 s (356 irreducible k-points) on 4 vCPUs (AMD EPYC), summing to 41 s.", "BoltzTraP2, band interpolation and search for valleys (20 atoms, 28 bands, 103 irreducible k-points): 2 s on 4 vCPUs (AMD EPYC).", "Together these used 94 vCPU-minutes."]}}